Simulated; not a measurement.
{"formula": "Na2Be4(B2O5)(BO3)2", "space_group": "P1", "property": "relaxed structure and ground state", "method": {"name": "PBE+D3", "program": "dft", "in_general": "The crystal is relaxed with density functional theory in a plane-wave PAW code, using PBE+D3, with spin. That is PBE, a GGA functional, with the D3(BJ) correction for dispersion forces. DFT starts from a learned potential's guess (PET-MAD or PET-OMat) where that lies near the starting structure, and from the starting structure too where the guess goes far. A few collinear magnetic orders are tried wherever a moment survives, and the relaxation keeps the starting symmetry unless such an order lowers it. All this is at 0 K, for perfectly ordered crystals, without zero-point energy, spin–orbit coupling or a Hubbard U."}, "structure": {"cell": {"a": 8.873, "b": 12.724, "c": 15.291, "alpha": 89.98, "beta": 89.99, "gamma": 69.49}, "sites": [["Na", "1a", 0, 0, 0], ["Na", "1a", 0.0088, 0.5035, 0.662], ["Na", "1a", 0.0184, 0.4423, 0.2007], ["Na", "1a", 0.0248, 0.96, 0.53], ["Na", "1a", 0.1113, 0.5476, 0.8989], ["Na", "1a", 0.1178, 0.9899, 0.7606], ["Na", "1a", 0.1226, 0.4746, 0.4332], ["Na", "1a", 0.1763, 0.9201, 0.2943], ["Na", "1a", 0.4735, 0.0338, 0.7928], ["Na", "1a", 0.5237, 0.491, 0.934], ["Na", "1a", 0.5236, 0.9729, 0.2596], ["Na", "1a", 0.5239, 0.4238, 0.4006], ["Na", "1a", 0.619, 0.0059, 0.0354], ["Na", "1a", 0.6259, 0.516, 0.6966], ["Na", "1a", 0.6403, 0.9726, 0.5089], ["Na", "1a", 0.648, 0.4489, 0.1592], ["Be", "1a", 0.0301, 0.8005, 0.8839], ["Be", "1a", 0.0323, 0.2706, 0.0578], ["Be", "1a", 0.0407, 0.2796, 0.5484], ["Be", "1a", 0.0589, 0.7469, 0.3898], ["Be", "1a", 0.0945, 0.1945, 0.8861], ["Be", "1a", 0.0988, 0.6946, 0.052], ["Be", "1a", 0.1037, 0.1578, 0.3938], ["Be", "1a", 0.1081, 0.6655, 0.5587], ["Be", "1a", 0.2852, 0.305, 0.8025], ["Be", "1a", 0.2971, 0.7841, 0.6338], ["Be", "1a", 0.3055, 0.2613, 0.3057], ["Be", "1a", 0.3097, 0.7783, 0.1427], ["Be", "1a", 0.329, 0.1879, 0.6421], ["Be", "1a", 0.3301, 0.7065, 0.8058], ["Be", "1a", 0.3308, 0.1851, 0.1341], ["Be", "1a", 0.3552, 0.6578, 0.2991], ["Be", "1a", 0.5303, 0.2879, 0.0592], ["Be", "1a", 0.5358, 0.7961, 0.8942], ["Be", "1a", 0.5426, 0.2606, 0.5523], ["Be", "1a", 0.5466, 0.7622, 0.3864], ["Be", "1a", 0.5865, 0.1981, 0.8922], ["Be", "1a", 0.6023, 0.6768, 0.049], ["Be", "1a", 0.6068, 0.6846, 0.5578], ["Be", "1a", 0.6146, 0.1534, 0.3847], ["Be", "1a", 0.7877, 0.2997, 0.8083], ["Be", "1a", 0.8027, 0.7701, 0.1443], ["Be", "1a", 0.8038, 0.7922, 0.6351], ["Be", "1a", 0.8122, 0.2596, 0.3031], ["Be", "1a", 0.8246, 0.7038, 0.8021], ["Be", "1a", 0.8314, 0.1727, 0.1355], ["Be", "1a", 0.8325, 0.1961, 0.6443], ["Be", "1a", 0.8505, 0.6618, 0.3096], ["B", "1a", 0.0578, 0.2458, 0.7209], ["B", "1a", 0.0683, 0.7318, 0.7216], ["B", "1a", 0.0753, 0.2018, 0.2224], ["B", "1a", 0.0788, 0.7155, 0.2214], ["B", "1a", 0.2989, 0.2547, 0.9713], ["B", "1a", 0.3018, 0.49, 0.0888], ["B", "1a", 0.3076, 0.7536, 0.973], ["B", "1a", 0.313, 0.9933, 0.9354], ["B", "1a", 0.3154, 0.4656, 0.2567], ["B", "1a", 0.3174, 0.9797, 0.1054], ["B", "1a", 0.3277, 0.9841, 0.6045], ["B", "1a", 0.3273, 0.2106, 0.4713], ["B", "1a", 0.3305, 0.7122, 0.4718], ["B", "1a", 0.3366, 0.9635, 0.4353], ["B", "1a", 0.3401, 0.4962, 0.7601], ["B", "1a", 0.3467, 0.4658, 0.5895], ["B", "1a", 0.5605, 0.7536, 0.7214], ["B", "1a", 0.5623, 0.238, 0.7232], ["B", "1a", 0.5707, 0.2136, 0.2209], ["B", "1a", 0.5857, 0.7004, 0.2201], ["B", "1a", 0.7961, 0, 0.8475], ["B", "1a", 0.806, 0.2434, 0.9724], ["B", "1a", 0.8124, 0.7468, 0.9722], ["B", "1a", 0.8137, 0.4793, 0.5146], ["B", "1a", 0.8156, 0.226, 0.4714], ["B", "1a", 0.8169, 0.9937, 0.6793], ["B", "1a", 0.8178, 0.4624, 0.3486], ["B", "1a", 0.8216, 0.7276, 0.4709], ["B", "1a", 0.8304, 0.9703, 0.1796], ["B", "1a", 0.8356, 0.4963, 0.845], ["B", "1a", 0.8396, 0.4769, 0.0136], ["B", "1a", 0.8626, 0.9549, 0.3489], ["O", "1a", 0.0002, 0.719, 0.1436], ["O", "1a", 0.0082, 0.1839, 0.2996], ["O", "1a", 0.0111, 0.6977, 0.2988], ["O", "1a", 0.1831, 0.027, 0.413], ["O", "1a", 0.1982, 0.5348, 0.5637], ["O", "1a", 0.2043, 0.2607, 0.7202], ["O", "1a", 0.2042, 0.5663, 0.0325], ["O", "1a", 0.2097, 0.7533, 0.7205], ["O", "1a", 0.2106, 0.0657, 0.8776], ["O", "1a", 0.2134, 0.2291, 0.2216], ["O", "1a", 0.2149, 0.2705, 0.894], ["O", "1a", 0.2249, 0.2464, 0.0488], ["O", "1a", 0.2251, 0.7319, 0.2239], ["O", "1a", 0.2259, 0.7648, 0.8944], ["O", "1a", 0.226, 0.7636, 0.0508], ["O", "1a", 0.2398, 0.7309, 0.5477], ["O", "1a", 0.2406, 0.2311, 0.5479], ["O", "1a", 0.2436, 0.481, 0.1736], ["O", "1a", 0.2445, 0.2171, 0.3937], ["O", "1a", 0.2452, 0.9166, 0.6294], ["O", "1a", 0.2532, 0.4357, 0.7927], ["O", "1a", 0.2561, 0.9846, 0.0198], ["O", "1a", 0.2586, 0.6996, 0.3944], ["O", "1a", 0.2851, 0.3914, 0.313], ["O", "1a", 0.2988, 0.904, 0.1629], ["O", "1a", 0.3549, 0.059, 0.6598], ["O", "1a", 0.3789, 0.5728, 0.8099], ["O", "1a", 0.3929, 0.0525, 0.1286], ["O", "1a", 0.393, 0.9729, 0.5195], ["O", "1a", 0.4014, 0.4767, 0.6745], ["O", "1a", 0.4075, 0.5268, 0.2812], ["O", "1a", 0.4406, 0.8934, 0.3768], ["O", "1a", 0.4456, 0.389, 0.5342], ["O", "1a", 0.4531, 0.4204, 0.0656], ["O", "1a", 0.4599, 0.2421, 0.973], ["O", "1a", 0.4649, 0.9275, 0.9119], ["O", "1a", 0.4713, 0.7296, 0.9703], ["O", "1a", 0.4797, 0.7565, 0.7989], ["O", "1a", 0.4842, 0.2322, 0.8008], ["O", "1a", 0.4867, 0.7094, 0.4728], ["O", "1a", 0.4872, 0.2248, 0.144], ["O", "1a", 0.4924, 0.1867, 0.472], ["O", "1a", 0.4961, 0.2177, 0.6463], ["O", "1a", 0.4959, 0.7276, 0.6457], ["O", "1a", 0.5036, 0.1901, 0.2963], ["O", "1a", 0.5061, 0.6997, 0.1429], ["O", "1a", 0.5112, 0.6979, 0.2987], ["O", "1a", 0.6882, 0.546, 0.0347], ["O", "1a", 0.6898, 0.0673, 0.906], ["O", "1a", 0.7028, 0.2616, 0.7228], ["O", "1a", 0.7057, 0.7702, 0.7206], ["O", "1a", 0.7185, 0.2265, 0.2212], ["O", "1a", 0.717, 0.2635, 0.8968], ["O", "1a", 0.7187, 0.0233, 0.3819], ["O", "1a", 0.722, 0.5575, 0.5716], ["O", "1a", 0.7291, 0.2464, 0.0511], ["O", "1a", 0.7308, 0.7576, 0.5462], ["O", "1a", 0.7331, 0.2307, 0.3932], ["O", "1a", 0.7327, 0.7518, 0.8943], ["O", "1a", 0.7375, 0.2281, 0.5491], ["O", "1a", 0.7358, 0.7426, 0.0495], ["O", "1a", 0.7397, 0.7029, 0.2204], ["O", "1a", 0.7419, 0.0017, 0.7612], ["O", "1a", 0.743, 0.7325, 0.3927], ["O", "1a", 0.7436, 0.9026, 0.1617], ["O", "1a", 0.7497, 0.4674, 0.4322], ["O", "1a", 0.7525, 0.4307, 0.8172], ["O", "1a", 0.7946, 0.3889, 0.2895], ["O", "1a", 0.8076, 0.9153, 0.6213], ["O", "1a", 0.8449, 0.0455, 0.1193], ["O", "1a", 0.863, 0.5723, 0.7899], ["O", "1a", 0.8974, 0.064, 0.6587], ["O", "1a", 0.9013, 0.4855, 0.9299], ["O", "1a", 0.9031, 0.53, 0.3275], ["O", "1a", 0.9042, 0.9644, 0.2612], ["O", "1a", 0.9293, 0.3996, 0.072], ["O", "1a", 0.9487, 0.9322, 0.8703], ["O", "1a", 0.967, 0.4119, 0.5354], ["O", "1a", 0.968, 0.7475, 0.9712], ["O", "1a", 0.9704, 0.2188, 0.9712], ["O", "1a", 0.9743, 0.2163, 0.4713], ["O", "1a", 0.9773, 0.8797, 0.3994], ["O", "1a", 0.9808, 0.2446, 0.6433], ["O", "1a", 0.9855, 0.2326, 0.7981], ["O", "1a", 0.9878, 0.6927, 0.4724], ["O", "1a", 0.9928, 0.7316, 0.8003], ["O", "1a", 0.9983, 0.7098, 0.6466], ["O", "1a", 1.0007, 0.1989, 0.1438]], "relaxed_in": "PBE+D3", "starting_structure": "a measured one from the Crystallography Open Database", "before_relaxation": {"space_group": "P1", "cell": {"a": 8.844, "b": 12.735, "c": 15.25, "alpha": 89.93, "beta": 89.99, "gamma": 69.72}, "sites": [["Na", "1a", 0, 0, 0], ["Na", "1a", 0.0025, 0.5098, 0.6592], ["Na", "1a", 0.0174, 0.4469, 0.1992], ["Na", "1a", 0.0224, 0.9625, 0.5289], ["Na", "1a", 0.1113, 0.5504, 0.8976], ["Na", "1a", 0.1203, 0.9934, 0.7582], ["Na", "1a", 0.124, 0.4772, 0.4324], ["Na", "1a", 0.1764, 0.9208, 0.2933], ["Na", "1a", 0.472, 0.0388, 0.7917], ["Na", "1a", 0.5167, 0.4963, 0.934], ["Na", "1a", 0.5195, 0.9737, 0.256], ["Na", "1a", 0.5231, 0.4264, 0.3996], ["Na", "1a", 0.6191, 0.0129, 0.0351], ["Na", "1a", 0.6266, 0.5157, 0.694], ["Na", "1a", 0.6404, 0.9753, 0.5073], ["Na", "1a", 0.6527, 0.4481, 0.1559], ["Be", "1a", 0.0294, 0.8028, 0.8827], ["Be", "1a", 0.0321, 0.2748, 0.0568], ["Be", "1a", 0.0405, 0.2827, 0.5473], ["Be", "1a", 0.0571, 0.751, 0.3886], ["Be", "1a", 0.0942, 0.1981, 0.8851], ["Be", "1a", 0.1, 0.6957, 0.051], ["Be", "1a", 0.1042, 0.1602, 0.3929], ["Be", "1a", 0.1083, 0.6684, 0.5578], ["Be", "1a", 0.2859, 0.3081, 0.802], ["Be", "1a", 0.2971, 0.7875, 0.6321], ["Be", "1a", 0.3056, 0.2641, 0.3047], ["Be", "1a", 0.3092, 0.7814, 0.1414], ["Be", "1a", 0.3294, 0.1906, 0.6412], ["Be", "1a", 0.3289, 0.7095, 0.8042], ["Be", "1a", 0.3299, 0.1873, 0.1324], ["Be", "1a", 0.3536, 0.662, 0.2982], ["Be", "1a", 0.5298, 0.2902, 0.0581], ["Be", "1a", 0.5354, 0.7984, 0.8928], ["Be", "1a", 0.5425, 0.2648, 0.5514], ["Be", "1a", 0.5459, 0.7662, 0.3854], ["Be", "1a", 0.5873, 0.201, 0.8906], ["Be", "1a", 0.6022, 0.6788, 0.0479], ["Be", "1a", 0.6065, 0.6871, 0.557], ["Be", "1a", 0.6148, 0.1574, 0.3841], ["Be", "1a", 0.7879, 0.3041, 0.8077], ["Be", "1a", 0.8017, 0.7743, 0.1429], ["Be", "1a", 0.8032, 0.7953, 0.6339], ["Be", "1a", 0.8116, 0.2641, 0.302], ["Be", "1a", 0.8241, 0.706, 0.8007], ["Be", "1a", 0.8313, 0.1758, 0.1346], ["Be", "1a", 0.8325, 0.1986, 0.643], ["Be", "1a", 0.8495, 0.6652, 0.3087], ["B", "1a", 0.0581, 0.2491, 0.7201], ["B", "1a", 0.0668, 0.736, 0.7201], ["B", "1a", 0.0751, 0.2052, 0.2217], ["B", "1a", 0.0776, 0.719, 0.2201], ["B", "1a", 0.2983, 0.2576, 0.9704], ["B", "1a", 0.3018, 0.4925, 0.0885], ["B", "1a", 0.3069, 0.7564, 0.9718], ["B", "1a", 0.3118, 0.9954, 0.9335], ["B", "1a", 0.3141, 0.4692, 0.2566], ["B", "1a", 0.3169, 0.982, 0.1032], ["B", "1a", 0.3259, 0.9886, 0.6025], ["B", "1a", 0.3265, 0.2142, 0.4708], ["B", "1a", 0.3291, 0.7163, 0.4704], ["B", "1a", 0.3363, 0.9676, 0.4331], ["B", "1a", 0.3386, 0.4991, 0.7599], ["B", "1a", 0.3451, 0.4696, 0.5889], ["B", "1a", 0.56, 0.7553, 0.7199], ["B", "1a", 0.5625, 0.241, 0.722], ["B", "1a", 0.5708, 0.2164, 0.22], ["B", "1a", 0.585, 0.7037, 0.2192], ["B", "1a", 0.7959, 0.003, 0.8471], ["B", "1a", 0.8056, 0.2468, 0.9714], ["B", "1a", 0.8122, 0.749, 0.9709], ["B", "1a", 0.8126, 0.482, 0.5125], ["B", "1a", 0.8151, 0.2298, 0.4704], ["B", "1a", 0.8161, 0.9964, 0.678], ["B", "1a", 0.8167, 0.4661, 0.3471], ["B", "1a", 0.8209, 0.7303, 0.4698], ["B", "1a", 0.83, 0.973, 0.179], ["B", "1a", 0.8353, 0.499, 0.8435], ["B", "1a", 0.8389, 0.4804, 0.0116], ["B", "1a", 0.8614, 0.9582, 0.3486], ["O", "1a", 0, 0.7215, 0.1423], ["O", "1a", 0.0072, 0.1879, 0.2985], ["O", "1a", 0.0105, 0.701, 0.2976], ["O", "1a", 0.1843, 0.0297, 0.4107], ["O", "1a", 0.1979, 0.5389, 0.5634], ["O", "1a", 0.2043, 0.2634, 0.7195], ["O", "1a", 0.2068, 0.5687, 0.0318], ["O", "1a", 0.2081, 0.7584, 0.719], ["O", "1a", 0.2094, 0.0693, 0.8768], ["O", "1a", 0.2144, 0.2308, 0.2205], ["O", "1a", 0.2153, 0.273, 0.893], ["O", "1a", 0.2244, 0.2505, 0.0481], ["O", "1a", 0.2242, 0.735, 0.2226], ["O", "1a", 0.2254, 0.768, 0.8933], ["O", "1a", 0.2256, 0.7662, 0.0497], ["O", "1a", 0.2391, 0.735, 0.5465], ["O", "1a", 0.2398, 0.2351, 0.5467], ["O", "1a", 0.2416, 0.4859, 0.1728], ["O", "1a", 0.2447, 0.2201, 0.3927], ["O", "1a", 0.2468, 0.9201, 0.6258], ["O", "1a", 0.2545, 0.4376, 0.7924], ["O", "1a", 0.2555, 0.9848, 0.0178], ["O", "1a", 0.2571, 0.7049, 0.3931], ["O", "1a", 0.285, 0.3937, 0.311], ["O", "1a", 0.2996, 0.9064, 0.1613], ["O", "1a", 0.3532, 0.0625, 0.658], ["O", "1a", 0.3751, 0.5769, 0.8082], ["O", "1a", 0.3909, 0.0552, 0.1254], ["O", "1a", 0.3922, 0.9803, 0.5174], ["O", "1a", 0.4007, 0.4792, 0.6742], ["O", "1a", 0.4037, 0.5311, 0.2819], ["O", "1a", 0.4402, 0.8964, 0.3763], ["O", "1a", 0.4438, 0.3934, 0.5339], ["O", "1a", 0.452, 0.4222, 0.0659], ["O", "1a", 0.46, 0.2443, 0.972], ["O", "1a", 0.4625, 0.9301, 0.9092], ["O", "1a", 0.4704, 0.7326, 0.9692], ["O", "1a", 0.4804, 0.7574, 0.7976], ["O", "1a", 0.4844, 0.235, 0.7996], ["O", "1a", 0.4855, 0.713, 0.4713], ["O", "1a", 0.4882, 0.2256, 0.1429], ["O", "1a", 0.4914, 0.1917, 0.4707], ["O", "1a", 0.4961, 0.2211, 0.645], ["O", "1a", 0.4957, 0.7302, 0.6441], ["O", "1a", 0.5042, 0.1928, 0.2956], ["O", "1a", 0.5056, 0.7025, 0.1416], ["O", "1a", 0.51, 0.7018, 0.2974], ["O", "1a", 0.6881, 0.5491, 0.0326], ["O", "1a", 0.69, 0.071, 0.9044], ["O", "1a", 0.7025, 0.2645, 0.7218], ["O", "1a", 0.7059, 0.7716, 0.7191], ["O", "1a", 0.7174, 0.2304, 0.22], ["O", "1a", 0.7169, 0.267, 0.8955], ["O", "1a", 0.72, 0.0286, 0.382], ["O", "1a", 0.722, 0.5607, 0.5693], ["O", "1a", 0.7288, 0.2491, 0.05], ["O", "1a", 0.7309, 0.7604, 0.5451], ["O", "1a", 0.7321, 0.2351, 0.3921], ["O", "1a", 0.7324, 0.755, 0.8931], ["O", "1a", 0.7364, 0.2334, 0.5482], ["O", "1a", 0.7355, 0.7455, 0.0484], ["O", "1a", 0.7384, 0.7074, 0.2192], ["O", "1a", 0.7413, 0.0055, 0.7604], ["O", "1a", 0.7425, 0.7351, 0.3914], ["O", "1a", 0.745, 0.9058, 0.1601], ["O", "1a", 0.7489, 0.4701, 0.4306], ["O", "1a", 0.753, 0.4337, 0.8154], ["O", "1a", 0.7941, 0.3926, 0.2882], ["O", "1a", 0.806, 0.9188, 0.6212], ["O", "1a", 0.8453, 0.0487, 0.1197], ["O", "1a", 0.8631, 0.5754, 0.7892], ["O", "1a", 0.8957, 0.0671, 0.6572], ["O", "1a", 0.9011, 0.4884, 0.9285], ["O", "1a", 0.9014, 0.5335, 0.3259], ["O", "1a", 0.903, 0.9671, 0.2608], ["O", "1a", 0.9279, 0.4038, 0.0701], ["O", "1a", 0.9465, 0.9344, 0.8699], ["O", "1a", 0.9655, 0.4145, 0.534], ["O", "1a", 0.9684, 0.7486, 0.9699], ["O", "1a", 0.9691, 0.2234, 0.9701], ["O", "1a", 0.9747, 0.2181, 0.4702], ["O", "1a", 0.9746, 0.883, 0.3982], ["O", "1a", 0.9812, 0.247, 0.6426], ["O", "1a", 0.9853, 0.236, 0.7972], ["O", "1a", 0.9874, 0.6957, 0.471], ["O", "1a", 0.9923, 0.7348, 0.799], ["O", "1a", 0.9978, 0.714, 0.645], ["O", "1a", 0.9995, 0.2037, 0.1427]]}}, "values": {"volume_Å3_per_atom": 9.62, "density_g_per_cm3": 2.48, "formation_energy_eV_per_atom": -2.516, "band_gap_eV": 5.08, "least_direct_gap_eV": 5.08, "magnetic_order": "none"}, "measured": ["The calculation began from the structure of COD 4121298 (Journal of the American Chemical Society, 2013, doi:10.1021/ja410543w)."], "notes_on_the_results": {"notes": ["Relaxed Na₂Be₄(B₂O₅)(BO₃)₂: space group P1, 168 atoms in the primitive cell, 9.62 Å³ per atom, 2.48 g/cm³", "Neighbours: Na1 has 7 O (3 at 2.23 to 2.27 and 4 at 2.74 to 3.07 Å) and 2 Be at 3.01 and 3.03 Å [4 more O at 3.31 to 3.37 Å]. Na2 has 7 O at 2.34 to 3.10 Å and 1 Be at 2.96 Å [2 more O at 3.39 to 3.40 Å]. Na3 has 6 O (3 at 2.26 to 2.29 and 3 at 2.68 to 2.81 Å) [1 more O at 3.27 Å]. Na4 and Na13 have 6 O at 2.29 to 2.99 Å [more O from 3.10 Å]. Na5 has 7 O (3 at 2.23 to 2.31 and 4 at 2.65 to 2.85 Å) [2 more O at 3.26 to 3.32 Å]. Na6 has 7 O (4 at 2.32 to 2.52 and 3 at 2.90 to 2.98 Å) [2 more O at 3.29 to 3.37 Å]. Na7 has 7 O (5 at 2.32 to 2.68 and 2 at 3.10 to 3.13 Å) and 1 Be at 3.06 Å [3 more O at 3.34 to 3.39 Å]. Na8 has 6 O at 2.26 to 2.58 Å [1 more O at 3.05 Å]. Na9 has 6 O at 2.26 to 2.73 Å [2 more O at 3.23 to 3.30 Å]. Na10 has 7 O at 2.32 to 3.05 Å [1 more O at 3.33 Å]. Na11 has 6 O (3 at 2.30 to 2.37 and 3 at 2.76 to 2.86 Å) [2 more O at 3.34 to 3.35 Å]. Na12 has 5 O at 2.25 to 2.66 Å [1 more O at 2.85 Å]. Na14 has 7 O (3 at 2.23 to 2.24 and 4 at 2.65 to 3.09 Å) and 1 Be at 2.98 Å [1 more O at 3.27 Å]. Na15 has 5 O (3 at 2.20 to 2.23 and 2 at 2.63 to 2.64 Å) [1 more O at 3.08 Å]. Na16 has 8 O (3 at 2.36 to 2.37 and 5 at 2.70 to 3.00 Å) [1 more O at 3.47 Å]. Be1 to Be32 have 4 O at 1.57 to 1.70 Å [BeO₄ tetrahedron, angles 104 to 118°]. B1 to B32 have 3 O at 1.36 to 1.41 Å. O1 to O3, O11, O12, O14, O17, O23, O38, O40, O41, O43, O47, O51, O59 to O62, O64, O81, O83 and O88 have 1 B at 1.37 to 1.38 Å and 2 Be at 1.62 to 1.68 Å. O4, O21, O25, O31, O36, O54, O55, O67 to O70 and O76 have 1 B at 1.36 to 1.37 Å, 1 Be at 1.59 to 1.61 Å and 2 Na (1 at 2.22 to 2.36 and 1 at 2.57 to 2.86 Å). O5, O9, O20, O28, O32, O34, O48, O65, O72, O74, O77, O78 and O82 have 1 B at 1.36 to 1.37 Å, 1 Be at 1.57 to 1.61 Å and 2 Na at 2.27 to 2.58 Å. O6, O8, O15, O16, O19, O35, O37, O46, O50, O52, O53, O56 and O84 have 1 B at 1.37 to 1.38 Å, 2 Be at 1.62 to 1.68 Å and 1 Na at 2.84 to 3.13 Å. O7 and O26 have 1 B at 1.36 Å, 1 Be at 1.60 Å and 2 Na (1 at 2.25 to 2.26 and 1 at 2.98 to 3.05 Å). O10, O13, O39, O42, O44, O45, O57, O58, O79, O80 and O85 to O87 have 1 B at 1.38 to 1.39 Å, 2 Be at 1.63 to 1.70 Å and 1 Na at 2.51 to 2.76 Å. O18, O22, O29, O30, O63, O66, O73 and O75 have 2 B at 1.40 to 1.41 Å (129 to 139° apart) and 1 Na at 2.20 to 2.33 Å. O24, O27, O49 and O71 have 1 B at 1.36 to 1.37 Å, 1 Be at 1.60 to 1.61 Å and 3 Na (1 at 2.29 to 2.35 and 2 at 2.66 to 2.95 Å). O33 has 1 B at 1.36 Å, 1 Be at 1.58 Å and 1 Na at 2.25 Å. The shortest Be–Be distance is 2.74 Å, Na–B 2.74 Å, Na–Be 2.92 Å and Na–Na 3.32 Å.", "DFT ends in this structure both from the starting structure and from a learned potential's guess.", "Formation energy: −2.516 eV per atom, from bcc Na (space group Im-3m), hcp Be (space group P6_3/mmc), α-rhombohedral B (space group R-3m) and O₂ molecules.", "Magnetism: no moments survive from a start with parallel spins.", "Band gap (PBE+D3): 5.08 eV, direct, at Γ."]}, "run_times": {"this_calculation": ["The learned potential PET-MAD, first guess at the structure, which DFT may not use (168 atoms): 5.6 min on 4 vCPUs (AMD EPYC).", "PBE+D3 single point, 3 runs (168 atoms): from 63 s (8 k-points, spin-polarised) to 3.2 min (32 k-points) on 16 vCPUs, summing to 5.3 min.", "PBE+D3 relaxation, 2 runs (168 atoms): 85 s (6 k-points, 5 steps) and 90 s (8 k-points, 6 steps) on 16 vCPUs (Intel Xeon).", "PBE+D3 single point with band energies, 2 runs (168 atoms, 8 k-points): 2.8 min (bands at 15 k-points) and 6.8 min (bands at 44 k-points) on 16 vCPUs (Intel Xeon).", "s-dftd3, D3 dispersion energies at several volumes (168 atoms): 2 s on 4 vCPUs (AMD EPYC).", "Together these used 5.1 vCPU-hours."]}}